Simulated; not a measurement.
{"formula": "AgRhO2", "space_group": "R-3m", "property": "thermal expansion", "method": {"name": "the quasi-harmonic approximation to first order (Grüneisen's relation), by finite displacements in r²SCAN", "program": "The DFT code for the forces and stresses, with our own scripts for the phonons and their sums", "known_error": "In our test of r²SCAN on 31 insulators without moments, mostly simple and all bonded in three dimensions, the mean coefficient near 300 K was typically 9% from the measured one, and nine in ten were within 20%, while the seven whose axes were compared, all uniaxial, were typically 1 × 10⁻⁶/K off along an axis and 4 at worst, which a crystal that expands more may exceed."}, "notes": ["The phonons are frozen waves at 9 special wavevectors, in supercells of up to 16 atoms, with the crystal pulled and pushed by up to 0.8%.", "The modes and the stiffness are kept as at 0 K, so above 300 K a real crystal's coefficient usually rises further than these do.", "The full quasi-harmonic approximation, which lets the crystal soften as it swells and here, as a simplification, takes each frequency as a straight line in the strain, tends to overshoot in insulators.", "The listed modes are at the volume of 0 K, and their Grüneisen parameters are for pressure from all sides. A single mode's is less sure than a group's, above all at a low frequency.", "Left out are defects, melting and other changes of phase, and any anharmonicity beyond the modes' shift with strain.", "A mean coefficient is over the directions, and at one temperature unless a range is named. The bulk moduli are Reuss's bound. Those at 0 and 300 K are the static lattice's at those temperatures' volumes, so they have only the softening that comes from swelling. The modes are grouped by frequency, and their Grüneisen parameters are weighted by heat capacity. Those, the thermal pressures and any compliances are at the volume of 0 K with zero-point motion, and the mean coefficient is the thermal pressure over three times the modulus there.", "Wavevectors q are in the reciprocal axes of the conventional cell.", "The remaining notes are on the crystal's structure and ground state.", "r²SCAN puts Cu's and Ag's filled d levels too high, so such a compound's gap is typically 0.8 to 1.5 eV too narrow, and can close."], "structure": {"cell": {"a": 3.075, "c": 18.684}, "sites": [["Ag", "3a", 0, 0, 0], ["Rh", "3b", 0, 0, 0.5], ["O", "6c", 0, 0, 0.1126]], "relaxed_in": "r²SCAN", "starting_structure": "a calculated one from the Materials Project"}, "values": {"mean_linear_expansion_at_300_K_1e-6_per_K": 6.3, "expansion_by_axis_at_300_K_1e-6_per_K": {"a": 6.7, "b": 6.7, "c": 5.3}, "thermal_pressure_by_axis_at_300_K_MPa_per_K": {"a": 2.8, "b": 2.8, "c": 3.4}, "compliances_at_0_K_per_TPa": {"S11 + S12": 4.18, "S13": -1.52, "S33": 4.14}, "mean_linear_expansion_by_temperature_1e-6_per_K": {"100 K": 2.6, "200 K": 4.9, "300 K": 6.3, "400 K": 7.0, "500 K": 7.4, "700 K": 7.8, "1000 K": 8.0, "1300 K": 8.1}, "mean_linear_expansion_from_300_to_1000_K_1e-6_per_K": 7.6, "fully_quasi_harmonic_expansion_at_300_K_1e-6_per_K": 6.4, "mean_gruneisen_parameter_at_300_K": 1.17, "mean_frequency_by_half_of_the_modes_cm-1": {"lower": 160, "upper": 526}, "gruneisen_parameter_by_half_of_the_modes": {"lower": 1.1, "upper": 1.3}, "part_of_mean_expansion_by_half_of_the_modes_1e-6_per_K": {"lower": 3.5, "upper": 2.8}, "thermal_pressure_at_300_K_MPa_per_K": 2.9, "zero_point_swelling_percent_of_volume": 0.64, "volume_at_300_K_Å3_per_atom": 12.87, "density_at_300_K_g_per_cm3": 7.83, "static_bulk_modulus_GPa": 160, "bulk_modulus_at_0_K_GPa": 156, "bulk_modulus_at_300_K_GPa": 154, "heat_capacity_at_constant_pressure_at_300_K_J_per_K_mol_atoms": 19.4, "specific_heat_at_300_K_J_per_g_K": 0.32, "calculated_wavevectors": [{"at": "q = (0, 0, 3/4)", "percent_of_zone": 6.2, "modes_as_cm-1_and_gruneisen_parameter": [[19, -4.1], [19, -4.1], [77, -0.5], [77, -0.5], [86, 2.0], [228, 1.66], [492, 1.11], [492, 1.11], [545, 1.24], [545, 1.24], [583, 1.4], [626, 1.32]]}, {"at": "q = (1/4, 0, 1/4)", "percent_of_zone": 6.2, "modes_as_cm-1_and_gruneisen_parameter": [[68, 0.7], [76, 0.5], [86, 1.9], [144, 0.0], [216, 0.92], [234, 1.4], [467, 1.36], [498, 1.33], [521, 1.2], [554, 1.36], [580, 1.31], [596, 1.21]]}, {"at": "q = (0, 1/4, 1/2)", "percent_of_zone": 12.5, "modes_as_cm-1_and_gruneisen_parameter": [[66, 0.6], [73, 1.7], [98, 1.2], [146, 0.1], [208, 0.8], [236, 1.49], [462, 1.43], [506, 1.21], [516, 1.31], [551, 1.32], [570, 1.24], [604, 1.27]]}, {"at": "q = (0, 1/4, 5/4)", "percent_of_zone": 6.2, "modes_as_cm-1_and_gruneisen_parameter": [[70, 0.4], [78, 2.5], [138, 0.0], [141, 1.0], [181, 1.17], [227, 1.3], [466, 1.44], [506, 1.45], [515, 1.09], [545, 1.21], [559, 1.28], [614, 1.31]]}, {"at": "q = (1/4, 0, 1)", "percent_of_zone": 12.5, "modes_as_cm-1_and_gruneisen_parameter": [[73, 0.5], [78, 2.3], [127, 1.2], [136, -0.2], [189, 1.15], [230, 1.24], [472, 1.37], [498, 1.44], [521, 1.11], [552, 1.28], [559, 1.29], [610, 1.3]]}, {"at": "q = (0, 1/2, 1/4)", "percent_of_zone": 18.8, "modes_as_cm-1_and_gruneisen_parameter": [[79, 1.1], [98, 3.3], [153, 1.4], [227, 0.63], [227, 0.45], [339, 1.39], [465, 1.19], [483, 1.24], [500, 1.57], [512, 1.36], [544, 1.24], [592, 1.31]]}, {"at": "q = (1/4, 1/4, 3/4)", "percent_of_zone": 12.5, "modes_as_cm-1_and_gruneisen_parameter": [[82, 1.9], [92, 2.9], [146, 1.0], [214, 0.6], [243, 0.58], [314, 0.98], [428, 1.55], [500, 1.42], [511, 1.28], [533, 1.24], [546, 1.36], [588, 1.37]]}, {"at": "q = (1/4, 1/4, 0)", "percent_of_zone": 12.5, "modes_as_cm-1_and_gruneisen_parameter": [[80, 1.9], [96, 2.8], [134, 0.8], [221, 0.7], [243, 0.61], [312, 0.91], [424, 1.56], [502, 1.43], [506, 1.24], [538, 1.21], [566, 1.6], [566, 1.19]]}, {"at": "q = (1/4, 1/4, 3/2)", "percent_of_zone": 12.5, "modes_as_cm-1_and_gruneisen_parameter": [[85, 1.8], [90, 3.1], [160, 1.4], [202, 0.22], [243, 0.61], [315, 1.05], [431, 1.54], [503, 1.41], [522, 1.55], [523, 1.11], [534, 1.22], [597, 1.36]]}]}, "ground_state": {"method": "r²SCAN", "program": "dft", "energy_above_hull_meV_per_atom": 0, "magnetic_order": "none"}, "notes_on_the_results": {"notes": ["As a check, a set that samples the zone more coarsely (2 special wavevectors, in supercells of up to 16 atoms) gives a mean coefficient of 6.5 × 10⁻⁶/K and a mean Grüneisen parameter of 1.22, both at 300 K. Along an axis the two sets' coefficients differ by up to 0.4 × 10⁻⁶/K. Both sets were chosen by the learned potentials PET-OMAD and PET-MAD, which give 7.8 and 6.8 × 10⁻⁶/K for the mean coefficient at 300 K, on structures that the potentials relaxed and DFT didn't.", "In the coarser set of wavevectors, the Grüneisen parameters of the groups of modes differ by up to 0.06, and their mean frequencies by up to 1%.", "Modes with a negative Grüneisen parameter cancel 5% of what the rest adds to the mean coefficient. In the coarser set that share is 0%.", "In DFT the crystal has no imaginary mode at the wavevectors that were calculated for these numbers, near the volume that zero-point motion gives it. It is stable throughout the zone in the learned potentials PET-OMAD, PET-MAD and PET-OMat, on structures that the potentials relaxed and DFT didn't.", "A separate calculation of its harmonic spectrum, by frozen waves, found no imaginary mode at its own wavevectors."]}, "run_times": {"this_property": ["The learned potential PET-OMAD, relaxation, and quasi-harmonic phonons in supercells (4-atom unit cell): 33 s on 4 vCPUs (Intel Xeon).", "The learned potential PET-MAD, relaxation, and quasi-harmonic phonons in supercells (4-atom unit cell): 40 s on 4 vCPUs (Intel Xeon).", "The learned potential PET-OMat, relaxation, and quasi-harmonic phonons in supercells (4-atom unit cell): 37 s on 4 vCPUs (Intel Xeon).", "r²SCAN single point, 12 runs (4 atoms, 1,323 k-points): 10 to 15 s each on 4 vCPUs (Intel Xeon), summing to 2.4 min.", "r²SCAN single point, 144 runs (16 atoms): from 10 s (280 k-points) to 58 s (288 k-points) on 16 vCPUs, summing to 69 min.", "Together these used 19 vCPU-hours."]}}